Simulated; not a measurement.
{"material": "amorphous Al₅₅Si₂₆B₁₉ oxide", "family": "silicate glasses and oxynitrides", "design": {"base": "Al", "second": "Si", "second_percent": 26, "third": "B", "third_percent": 19, "fourth": null, "fourth_percent": 0, "nitrogen": 0}, "nominal_atomic_percent": {"Al": 20.91, "B": 7.22, "O": 61.98, "Si": 9.89}, "method": "One cell of this glass, which learned potentials quenched from the melt and DFT then relaxed. One cell's values scatter about the glass's. Springs kept the hot anions from pairing. So fast a quench leaves more disorder than a real glass has, and the composition may really crystallise or unmix. VASP then calculated the cells in r²SCAN+rVV10 at one k-point, without spin. A learned potential proposes how the ions follow a strain or a field, and directions in which it slides are pinned. That can leave one cell's modulus a fifth too high. The moduli are Voigt's averages, an upper bound. Neighbours are counted within 1.32 times the cation's usual distance to its three nearest anions, and their means are over the cations. The mean bond length averages each kind of bond's median. The formation energy is from the elements' crystals and molecules, with no correction. The electrons' responses are plain r²SCAN's. The spectrum is of independent electrons on a finer mesh, with the empty bands raised by HSE06's shift. Tauc's line is fitted where α is 30,000 to 200,000 per cm, and no gap is given where it ends well below the cells' lowest transitions. The index is at 633 nm, from ε∞ in a finite field, with that spectrum's dispersion.", "check_against_measurements": {"summary": "Against measurements on dense films and bulk glasses of oxides and oxynitrides, this method's mean error, and its root-mean-square error in a change, were: density 1% low and 5% (45 cases); Young's modulus 18% low and 21% (29 cases); index 1% high and 3% (34 cases); dielectric constant κ 3% low and 37% (76 cases); Tauc gap 13% low and 23% (31 cases, and 1 with no value). Over amorphous materials of all sorts, they were 1% high and 2% for 50 bond lengths, and 1% high and 13% for 53 coordination numbers. No formation energy or thermal conductivity was compared.", "properties": {"density": {"bar": "met", "least_change_taken_as_resolved": "12%"}, "Young's modulus": {"bar": "missed, with an error in a change of 21% (23% among films), against a bar of 11% and 64% for predicting no change", "least_change_taken_as_resolved": "26%"}, "refractive index": {"bar": "missed, with an error in a change of 4.1% among films, against a bar of 3.5% and 19% for predicting no change", "least_change_taken_as_resolved": "7%"}, "dielectric constant κ": {"bar": "missed, with an error in a change of 37% (45% among films), against a bar of 15% and 90% for predicting no change", "least_change_taken_as_resolved": "45%"}, "Tauc gap": {"bar": "missed, with an error in a change of 23%, against a bar of 9% and 39% for predicting no change", "least_change_taken_as_resolved": "26%"}, "mean bond length": {"bar": "missed, with an error in a change of 2.7% among films, against a bar of 2% and 22% for predicting no change", "least_change_taken_as_resolved": "4%"}, "mean coordination number": {"bar": "missed, with an error in a change of 13% (15% among films), against a bar of 10% and 69% for predicting no change", "least_change_taken_as_resolved": "17%"}}}, "atoms_in_the_cell": {"Al": 21, "B": 7, "O": 62, "Si": 10}, "density_g_per_cm3": 2.594, "youngs_modulus_gpa": 91.811, "mean_coordination": 4.132, "mean_bond_length_angstrom": 1.699, "formation_energy_ev_per_atom": -2.99, "static_dielectric_constant": 5.731, "refractive_index": 1.564, "tauc_gap_ev": 6.159, "bulk_modulus_gpa": 72.6, "shear_modulus_gpa": 35.607, "electronic_dielectric_constant": 2.416, "hse06_gap_between_levels_at_gamma_ev": 5.954, "failures": [], "structure_from_the_learned_potential": {"cubic_cell_side_angstrom": 10.718, "positions_angstrom": {"Al": [[7.452, 4.425, 9.998], [0.793, 4.459, 2.697], [9.442, 2.885, 6.524], [7.851, 0.198, 7.42], [4.053, 8.127, 4.837], [2.281, 7.087, 2.781], [0.914, 3.329, 10.639], [2.459, 5.445, 5.337], [8.452, 5.449, 2.299], [4.626, 5.984, 9.22], [2.293, 1.714, 1.873], [8.798, 3.683, 4.122], [7.629, 8.489, 6.109], [2.187, 7.821, 7.342], [6.768, 2.556, 8.082], [6.926, 8.435, 9.16], [0.079, 9.876, 2.695], [2.815, 9.817, 2.55], [6.619, 3.506, 2.268], [1.866, 5.769, 10.466], [0.547, 1.48, 4.029]], "B": [[3.29, 7.971, 0.492], [5.849, 10.205, 5.527], [0.33, 7.823, 9.537], [5.034, 1.201, 1.599], [4.528, 8.356, 8.915], [8.8, 1.422, 2.297], [4.778, 4.712, 0.432]], "O": [[10.405, 7.194, 10.56], [1.45, 0.224, 2.275], [1.16, 2.767, 2.821], [9.131, 0.547, 9.263], [5.279, 3.086, 7.452], [2.953, 7.119, 5.848], [10.556, 3.137, 7.752], [8.548, 4.302, 5.852], [10.047, 2.693, 10.586], [8.335, 1.074, 1.038], [5.66, 8.793, 5.424], [9.159, 8.72, 5.288], [4.924, 0.48, 5.454], [7.566, 2.654, 9.737], [5.41, 0.875, 0.293], [5.103, 4.278, 1.612], [0.99, 4.795, 0.985], [3.606, 8.642, 7.954], [3.596, 5.102, 10.532], [9.851, 0.806, 2.869], [2.377, 2.697, 7.705], [8.199, 2.48, 2.92], [3.941, 5.327, 7.805], [1.432, 7.168, 8.997], [6.36, 0.806, 8.472], [0.297, 10.39, 4.596], [9.852, 4.733, 3.139], [5.816, 1.961, 2.336], [7.345, 4.664, 3.451], [1.304, 4.487, 9.286], [9.828, 9.311, 1.366], [1.101, 0.633, 8.774], [3.725, 4.275, 5.43], [3.814, 0.764, 2.129], [2.381, 7.022, 0.963], [0.838, 8.635, 6.61], [7.697, 9.179, 7.811], [9.867, 10.561, 7.04], [5.788, 4.983, 10.136], [3.27, 9.719, 4.364], [5.65, 7.343, 8.589], [7.947, 8.133, 10.462], [3.508, 9.127, 1.072], [3.74, 0.804, 9.012], [2.337, 1.472, 4.548], [8.084, 1.941, 7.083], [7.887, 6.839, 6.613], [5.39, 9.441, 9.471], [6.03, 5.158, 6.138], [10.07, 2.534, 4.932], [1.76, 5.608, 3.652], [3.931, 7.56, 10.043], [2.216, 2.31, 0.288], [7.613, 4.633, 8.222], [7.165, 10.433, 5.807], [2.661, 0.224, 6.739], [10.626, 9.055, 9.142], [1.384, 8.572, 2.879], [8.748, 7.058, 1.964], [7.865, 4.461, 0.956], [3.891, 7.38, 3.317], [1.322, 5.008, 6.6]], "Si": [[9.198, 7.991, 0.756], [8.809, 1.742, 10.383], [7.52, 5.315, 6.696], [10.455, 9.477, 5.814], [1.257, 3.891, 7.745], [5.172, 0.357, 9.527], [3.272, 0.403, 5.252], [2.492, 1.128, 8.064], [10.462, 10.545, 8.593], [4.697, 4.394, 6.694]]}}, "structure_relaxed_by_dft": {"cubic_cell_side_angstrom": 10.702, "positions_angstrom": {"Al": [[7.434, 4.427, 9.983], [0.79, 4.457, 2.7], [9.425, 2.878, 6.518], [7.861, 0.2, 7.424], [4.054, 8.121, 4.823], [2.277, 7.081, 2.774], [0.919, 3.327, 10.641], [2.448, 5.434, 5.329], [8.442, 5.446, 2.305], [4.607, 5.965, 9.201], [2.299, 1.716, 1.88], [8.783, 3.682, 4.124], [7.61, 8.492, 6.093], [2.192, 7.81, 7.321], [6.749, 2.543, 8.074], [6.926, 8.4, 9.136], [0.084, 9.865, 2.683], [2.82, 9.806, 2.547], [6.607, 3.511, 2.271], [1.84, 5.774, 10.446], [0.54, 1.478, 4.022]], "B": [[3.279, 7.967, 0.479], [5.841, 10.214, 5.526], [0.332, 7.803, 9.506], [5.043, 1.192, 1.608], [4.529, 8.336, 8.892], [8.785, 1.42, 2.296], [4.749, 4.689, 0.429]], "O": [[10.393, 7.163, 10.528], [1.455, 0.228, 2.268], [1.151, 2.765, 2.81], [9.105, 0.544, 9.237], [5.26, 3.07, 7.448], [2.952, 7.105, 5.825], [10.541, 3.105, 7.749], [8.531, 4.295, 5.849], [10.045, 2.669, 10.587], [8.314, 1.066, 1.036], [5.647, 8.795, 5.416], [9.141, 8.714, 5.264], [4.911, 0.504, 5.451], [7.559, 2.657, 9.724], [5.414, 0.856, 0.304], [5.078, 4.262, 1.614], [0.974, 4.796, 0.99], [3.606, 8.632, 7.933], [3.566, 5.092, 10.519], [9.837, 0.799, 2.864], [2.385, 2.697, 7.715], [8.192, 2.487, 2.915], [3.909, 5.312, 7.787], [1.443, 7.155, 8.97], [6.358, 0.798, 8.468], [0.307, 10.38, 4.587], [9.839, 4.729, 3.145], [5.833, 1.956, 2.336], [7.328, 4.671, 3.454], [1.282, 4.483, 9.28], [9.844, 9.306, 1.332], [1.102, 0.63, 8.781], [3.704, 4.251, 5.415], [3.819, 0.764, 2.142], [2.365, 7.021, 0.956], [0.841, 8.616, 6.59], [7.699, 9.163, 7.801], [9.856, 10.547, 7.024], [5.762, 4.953, 10.111], [3.266, 9.711, 4.361], [5.65, 7.311, 8.566], [7.942, 8.107, 10.443], [3.485, 9.133, 1.048], [3.737, 0.782, 9.014], [2.325, 1.481, 4.54], [8.069, 1.943, 7.078], [7.866, 6.838, 6.579], [5.4, 9.412, 9.459], [6.009, 5.142, 6.137], [10.053, 2.531, 4.928], [1.764, 5.603, 3.646], [3.932, 7.541, 10.023], [2.244, 2.332, 0.299], [7.605, 4.647, 8.218], [7.157, 10.435, 5.811], [2.647, 0.227, 6.736], [10.603, 9.035, 9.124], [1.378, 8.561, 2.882], [8.772, 7.048, 1.966], [7.842, 4.471, 0.958], [3.892, 7.399, 3.287], [1.309, 4.988, 6.585]], "Si": [[9.201, 7.977, 0.747], [8.793, 1.735, 10.367], [7.503, 5.313, 6.687], [10.441, 9.461, 5.797], [1.249, 3.879, 7.743], [5.173, 0.341, 9.521], [3.261, 0.415, 5.249], [2.491, 1.124, 8.068], [10.448, 10.524, 8.58], [4.674, 4.375, 6.684]]}}, "run_times": ["melt and quench on the learned potential PET-MAD-S 1.6, 6 runs (97 to 100 atoms): 4,096 to 7,042 s each on 4 vCPUs (AMD EPYC).", "r²SCAN+rVV10 relaxation in VASP, 6 runs (97 to 100 atoms): 176 to 373 s each on 16 vCPUs (AMD EPYC, Intel Xeon).", "r²SCAN response to a field in VASP, 4 runs (97 to 100 atoms): 400 to 639 s each on 16 vCPUs (Intel Xeon).", "r²SCAN+rVV10 force constants in VASP, 4 runs (97 to 100 atoms): 402 to 674 s each on 16 vCPUs (AMD EPYC, Intel Xeon).", "r²SCAN+rVV10 elastic constants in VASP, 6 runs (97 to 100 atoms): 513 to 877 s each on 16 vCPUs (AMD EPYC, Intel Xeon).", "HSE06 levels in VASP, 4 runs (97 to 100 atoms): 79 to 121 s each on 16 vCPUs (AMD EPYC, Intel Xeon).", "r²SCAN optical spectrum in VASP, 4 runs (97 to 100 atoms): 267 to 545 s each on 16 vCPUs (AMD EPYC, Intel Xeon)."]}